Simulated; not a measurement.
{"material": "amorphous Hf₀.₉Lu₀.₁O₁.₉₅ on Si", "family": "amorphous insulators on silicon, germanium and other cubic channels", "design": {"channel": "Si", "host": "Hf", "guest": "Lu", "share": 0.1, "nitrogen": 0}, "what": "one cell of amorphous Hf₀.₉Lu₀.₁O₁.₉₅", "formula": "Hf32Lu4O70", "method": "Quenched from the melt with the learned potential PET-MAD, which also gave the vibrations, and relaxed with its cell in r²SCAN (our DFT code). The gap with vibrations is from one snapshot, so its difference from the gap at rest is noisy. A gap is at Γ. It passes over one filled level for every 20 anions, and up to as many empty ones that are spread over fewer than ten atoms. The optical permittivity is from r²SCAN in VASP.", "check_against_measurements": {"summary": "This method failed its check, against internal photoemission from one group on 12 channels and photoemission from seven groups on silicon. Between channels, a change in the insulator's conduction edge over the channel's valence edge was 0.68 eV off (root mean square), where 0.5 was allowed and predicting no change gives 0.70. A change of insulator was 0.69 eV off for electrons, against 0.64, and 0.87 for holes, against 0.92. Without silica, both were about twice as far off as predicting no change. Against internal photoemission, the conduction edges of insulators other than silica lay 0.5 eV too low on silicon, on average, and 0.5 eV too high on germanium. Barriers for holes were 0.7 eV too high on average, and Al₂O₃'s and HfO₂'s on silicon 0.9 to 2.3 eV too high. Nine of the alloy channels weren't compared, SiGe among them. The channel's gap, which the barrier for electrons subtracts, is unchecked, as are the density, the permittivity and the bonds.", "properties": {}}, "caveats": ["By our own rule, a cell is partly crystallised if its cations' strongest Bragg peak is over half a perfect crystal's. Glassy ones have 0.15 to 0.4 of it, and some lie between.", "The hybrid's gaps of these glasses can miss those of real films by about 2 eV either way. Silica's is 9.9 eV against a measured 8.9 (Afanas'ev and Stesmans, 2000)."], "quench_ps": 14.4, "partly_crystallised": false, "density_g_cm3": 9.103, "optical_permittivity_zz": 4.055, "gap_ev": {"r2scan": 4.546, "hse06": 5.639, "dielectric_dependent_pbe0": 6.368, "dielectric_dependent_pbe0_with_vibrations": 6.188}, "cations": {"Hf": {"anions_around": 6.469, "median_bond_angstrom": 2.113}, "Lu": {"anions_around": 7.75, "median_bond_angstrom": 2.284}}, "largest_force_left_ev_angstrom": 0.03, "structure_from_learned_potential": {"lattice_angstrom": [[11.177, 0.0, 0.0], [0.0, 11.177, 0.0], [0.0, 0.0, 11.177]], "sites_fractional": [["O", 0.403, 0.4475, 0.2332], ["O", 0.4751, 0.2607, 0.5422], ["O", 0.648, 0.8479, 0.036], ["O", 0.1646, 0.3548, 0.0847], ["O", 0.7948, 0.8893, 0.2403], ["O", 0.5192, 0.3482, 0.7803], ["Lu", 0.6708, 0.4309, 0.9034], ["Lu", 0.1354, 0.2948, 0.8712], ["Hf", 0.4509, 0.6097, 0.1677], ["O", 0.7304, 0.2548, 0.9642], ["Hf", 0.6094, 0.9118, 0.2068], ["O", 0.9915, 0.8832, 0.1061], ["O", 0.8685, 0.5402, 0.5863], ["Hf", 0.9419, 0.3767, 0.1227], ["Hf", 0.1632, 0.3095, 0.5677], ["O", 0.7103, 0.7026, 0.5324], ["Hf", 0.6108, 0.1413, 0.0341], ["O", 0.7707, 0.3444, 0.7532], ["O", 0.613, 0.8429, 0.3745], ["O", 0.2704, 0.4165, 0.4512], ["Hf", 0.39, 0.9471, 0.021], ["Hf", 0.9949, 0.7166, 0.1661], ["Hf", 0.8026, 0.825, 0.4176], ["O", 0.4931, 0.0627, 0.9224], ["O", 0.8082, 0.8357, 0.8269], ["O", 0.9427, 0.7562, 0.5263], ["Hf", 0.2241, 0.0923, 0.3074], ["O", 0.8357, 0.7104, 0.0734], ["O", 0.9104, 0.0572, 0.0316], ["O", 0.7327, 0.6104, 0.8175], ["Hf", 0.5522, 0.6756, 0.4469], ["O", 0.0323, 0.5308, 0.1804], ["O", 0.865, 0.677, 0.3063], ["O", 0.9636, 0.3058, 0.9609], ["Lu", 0.9923, 0.5825, 0.4337], ["O", 0.2464, 0.938, 0.1462], ["Hf", 0.433, 0.3487, 0.3922], ["O", 0.5902, 0.3004, 0.3129], ["O", 0.5783, 0.8323, 0.7496], ["Hf", 0.1071, 0.8362, 0.5046], ["O", 0.1982, 0.8279, 0.6757], ["O", 0.2401, 0.9271, 0.3983], ["O", 0.0786, 0.0934, 0.203], ["Hf", 0.7568, 0.2891, 0.3431], ["Hf", 0.7498, 0.5831, 0.1784], ["Hf", 0.6174, 0.2795, 0.6453], ["Hf", 0.1, 0.0102, 0.0268], ["O", 0.0528, 0.1093, 0.8671], ["O", 0.6028, 0.6082, 0.2809], ["O", 0.4295, 0.7231, 0.5724], ["Hf", 0.1361, 0.7023, 0.828], ["O", 0.2891, 0.4263, 0.6716], ["Hf", 0.3139, 0.5653, 0.5544], ["Hf", 0.1682, 0.0066, 0.7511], ["O", 0.5113, 0.5766, 0.838], ["O", 0.34, 0.2194, 0.2534], ["O", 0.8829, 0.2356, 0.2105], ["O", 0.1217, 0.8826, 0.8885], ["O", 0.4159, 0.8003, 0.9119], ["O", 0.9858, 0.2172, 0.5599], ["O", 0.4887, 0.0347, 0.1482], ["O", 0.051, 0.3644, 0.7211], ["Hf", 0.3654, 0.4756, 0.8311], ["Hf", 0.1811, 0.5355, 0.0606], ["O", 0.0356, 0.4138, 0.4878], ["O", 0.1942, 0.1753, 0.4511], ["O", 0.4856, 0.5063, 0.4861], ["O", 0.6016, 0.6015, 0.0532], ["O", 0.2689, 0.6628, 0.1509], ["O", 0.1643, 0.6556, 0.5106], ["Hf", 0.8654, 0.1683, 0.8852], ["Lu", 0.4043, 0.1668, 0.7883], ["O", 0.5235, 0.2954, 0.05], ["O", 0.9915, 0.6704, 0.751], ["O", 0.8233, 0.4463, 0.2813], ["O", 0.3009, 0.6436, 0.747], ["O", 0.8031, 0.4649, 0.0519], ["O", 0.262, 0.0625, 0.9525], ["Hf", 0.8291, 0.6846, 0.6841], ["O", 0.5907, 0.1148, 0.7012], ["O", 0.367, 0.5035, 0.0243], ["Hf", 0.9075, 0.0648, 0.5432], ["O", 0.4511, 0.8089, 0.1653], ["Hf", 0.2789, 0.7989, 0.2689], ["O", 0.1021, 0.7535, 0.3122], ["O", 0.3503, 0.9851, 0.7298], ["O", 0.8404, 0.0989, 0.7163], ["O", 0.1802, 0.5131, 0.8828], ["O", 0.8123, 0.1165, 0.3899], ["Hf", 0.8226, 0.8862, 0.9995], ["Hf", 0.3593, 0.3254, 0.1014], ["Hf", 0.6032, 0.7146, 0.8981], ["Hf", 0.6985, 0.9732, 0.7361], ["O", 0.2199, 0.1849, 0.7134], ["Hf", 0.903, 0.3706, 0.6245], ["O", 0.7092, 0.071, 0.1686], ["O", 0.7733, 0.9316, 0.5727], ["O", 0.0561, 0.9827, 0.61], ["O", 0.3892, 0.6822, 0.3481], ["O", 0.9599, 0.948, 0.3981], ["O", 0.729, 0.033, 0.9109], ["Hf", 0.3912, 0.8101, 0.7256], ["O", 0.7502, 0.3143, 0.5209], ["Hf", 0.8928, 0.0501, 0.2363], ["O", 0.082, 0.6797, 0.0055], ["O", 0.326, 0.3059, 0.9089]]}, "structure_after_r2scan": {"lattice_angstrom": [[11.457, -0.207, 0.052], [-0.207, 11.121, 0.053], [0.052, 0.053, 10.787]], "sites_fractional": [["O", 0.4216, 0.423, 0.2321], ["O", 0.4235, 0.258, 0.5625], ["O", 0.6457, 0.854, 0.0396], ["O", 0.2009, 0.3392, 0.0799], ["O", 0.7861, 0.9003, 0.2298], ["O", 0.5362, 0.3894, 0.7594], ["Lu", 0.685, 0.4121, 0.8954], ["Lu", 0.1529, 0.2919, 0.8708], ["Hf", 0.4505, 0.5978, 0.173], ["O", 0.7664, 0.2587, 0.0126], ["Hf", 0.602, 0.9115, 0.2123], ["O", 0.9871, 0.8786, 0.1077], ["O", 0.8796, 0.5335, 0.5953], ["Hf", 0.8998, 0.3701, 0.1151], ["Hf", 0.1678, 0.3125, 0.5649], ["O", 0.7186, 0.6948, 0.5388], ["Hf", 0.618, 0.1417, 0.0349], ["O", 0.8113, 0.3289, 0.7798], ["O", 0.6187, 0.8363, 0.3819], ["O", 0.2758, 0.4257, 0.4384], ["Hf", 0.377, 0.9631, 0.0084], ["Hf", 0.9893, 0.7079, 0.1584], ["Hf", 0.8005, 0.8253, 0.4201], ["O", 0.4891, 0.0818, 0.9155], ["O", 0.7918, 0.825, 0.8349], ["O", 0.9428, 0.7563, 0.5294], ["Hf", 0.2267, 0.0746, 0.294], ["O", 0.83, 0.7142, 0.0689], ["O", 0.906, 0.0597, 0.0427], ["O", 0.7235, 0.5953, 0.8055], ["Hf", 0.5615, 0.6657, 0.4621], ["O", 0.0162, 0.5104, 0.1747], ["O", 0.8566, 0.6686, 0.3055], ["O", 0.9879, 0.3116, 0.9718], ["Lu", 0.9949, 0.5854, 0.4332], ["O", 0.252, 0.9354, 0.1541], ["Hf", 0.3875, 0.3032, 0.3797], ["O", 0.5658, 0.2786, 0.3833], ["O", 0.5687, 0.8613, 0.775], ["Hf", 0.1075, 0.8363, 0.51], ["O", 0.2012, 0.8313, 0.6769], ["O", 0.2397, 0.9182, 0.4004], ["O", 0.0797, 0.0885, 0.2074], ["Hf", 0.7329, 0.2554, 0.341], ["Hf", 0.7368, 0.5828, 0.1762], ["Hf", 0.5813, 0.3351, 0.5846], ["Hf", 0.0884, 0.0117, 0.0242], ["O", 0.0495, 0.1124, 0.8671], ["O", 0.5964, 0.6071, 0.2864], ["O", 0.4374, 0.7291, 0.5729], ["Hf", 0.1479, 0.7076, 0.8359], ["O", 0.2847, 0.4313, 0.6667], ["Hf", 0.3118, 0.5776, 0.5417], ["Hf", 0.1777, 0.006, 0.753], ["O", 0.4864, 0.6432, 0.823], ["O", 0.3489, 0.1934, 0.2237], ["O", 0.8943, 0.2357, 0.239], ["O", 0.1062, 0.8871, 0.889], ["O", 0.3347, 0.8135, 0.9145], ["O", 0.9967, 0.2127, 0.5397], ["O", 0.4931, 0.0293, 0.1401], ["O", 0.0551, 0.3498, 0.7198], ["Hf", 0.3734, 0.4935, 0.8204], ["Hf", 0.1758, 0.5158, 0.0708], ["O", 0.0458, 0.4195, 0.4867], ["O", 0.2322, 0.1913, 0.4312], ["O", 0.5129, 0.4965, 0.5219], ["O", 0.5966, 0.6075, 0.0498], ["O", 0.2705, 0.6332, 0.1689], ["O", 0.1641, 0.6597, 0.5077], ["Hf", 0.8779, 0.184, 0.8849], ["Lu", 0.4141, 0.176, 0.7524], ["O", 0.5498, 0.3036, 0.0275], ["O", 0.998, 0.6773, 0.7654], ["O", 0.7693, 0.4206, 0.2574], ["O", 0.2917, 0.6433, 0.7303], ["O", 0.7995, 0.4896, 0.032], ["O", 0.2512, 0.0731, 0.9522], ["Hf", 0.8425, 0.6819, 0.6901], ["O", 0.599, 0.146, 0.6765], ["O", 0.3787, 0.5027, 0.0184], ["Hf", 0.9143, 0.0583, 0.5515], ["O", 0.4469, 0.7981, 0.1797], ["Hf", 0.2812, 0.7815, 0.2726], ["O", 0.0971, 0.7442, 0.3041], ["O", 0.3552, 0.9887, 0.7268], ["O", 0.8472, 0.0989, 0.7182], ["O", 0.1904, 0.5124, 0.8875], ["O", 0.8068, 0.1011, 0.4067], ["Hf", 0.8199, 0.8884, 0.0086], ["Hf", 0.3782, 0.3212, 0.0764], ["Hf", 0.6286, 0.7176, 0.8923], ["Hf", 0.6844, 0.0036, 0.7288], ["O", 0.2205, 0.1831, 0.7052], ["Hf", 0.91, 0.3598, 0.6191], ["O", 0.6904, 0.1015, 0.2048], ["O", 0.772, 0.9265, 0.5799], ["O", 0.0633, 0.9839, 0.6106], ["O", 0.3846, 0.6595, 0.3657], ["O", 0.9591, 0.9444, 0.3954], ["O", 0.727, 0.0505, 0.9108], ["Hf", 0.3967, 0.8073, 0.7351], ["O", 0.7537, 0.3178, 0.5175], ["Hf", 0.8974, 0.0543, 0.2459], ["O", 0.0956, 0.676, 0.0167], ["O", 0.3462, 0.3116, 0.8859]]}, "run_times": ["r²SCAN and HSE06 on the channel's crystal in our DFT code (8 atoms): 26 s on 16 vCPUs (Intel Xeon).", "melt, quench and vibrations of the glass with PET-MAD, 6 runs (106 atoms): 2,102 to 2,278 s each on 4 vCPUs (AMD EPYC).", "r²SCAN relaxation of the glass in our DFT code, 6 runs (106 atoms): 373 to 878 s each on 16 vCPUs (AMD EPYC, Intel Xeon).", "levels of the glass in our DFT code, once with HSE06 and twice with dielectric-dependent PBE0, 6 runs (106 atoms): 499 to 894 s each on 16 vCPUs (AMD EPYC, Intel Xeon).", "melt and quench of the insulator on the channel with PET-MAD, 10 runs (216 atoms): 891 to 3,690 s each on 16 vCPUs (AMD EPYC).", "r²SCAN relaxation of the stack in our DFT code, 10 runs (216 atoms): 220 to 406 s each on 16 vCPUs (Intel Xeon)."]}